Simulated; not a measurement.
{"formula": "YAg2Zn2", "space_group": "I4/mmm", "property": "optical response and colour of a metal", "method": {"name": "r²SCAN", "program": "dft", "known_error": "In our tests on 21 metals, its reflectance near 633 nm missed the measured one by 4 percentage points in the median, but by 19 to 28 in copper, TiN and AuAl₂, and in an earlier test by 38 in VN."}, "notes": ["The spectrum is that of independent particles, without local fields or spin–orbit coupling. The free electrons' damping isn't calculated, but taken as 0.1 eV. The transitions between bands are smeared by 0.1 eV, and their lifetimes, which would smooth peaks and dips, are left out.", "A reflectance is a flat surface's at normal incidence, and the colour is that of its mirror reflection in daylight. They and ε are means over polarisations. The film is free-standing and has that mean ε, and the sunlight is AM1.5G. The sphere is far smaller than the wavelength, and a value for a range is a mean over photon energy.", "r²SCAN puts the filled d bands of Ag too high, so any transitions from them begin too low, in a true metal by some tenths of an eV.", "The lowest plasmon is taken as the first energy at which ε₁ rises through zero with an ε₂ under 2, or under 5 if that zero is sharp. The strongest peak of energy loss can lie far higher. Over 8 eV ε₁ often grazes zero, so the plasmon can be many eV wide, and another zero could have counted. Its energy hasn't been tested against measurement."], "values": {"unscreened_plasma_energy_of_free_electrons_eV": 6.25, "polarisation_of_plasmon_and_onset": "none, as they are those of the mean ε", "lowest_plasmon_eV": 10.41, "interband_onset_eV": null, "reflectance_percent": {"450 nm": 50, "550 nm": 74, "633 nm": 80, "650 nm": 82}, "permittivity_at_633_nm": {"ε1": -13, "ε2": 6.7}, "interband_ε2": {"0.5 eV": 89, "0.75 eV": 50, "1 eV": 35, "1.25 eV": 24, "1.5 eV": 15, "2 eV": 6.2, "3 eV": 4.7, "5 eV": 7.5}, "plasmonic_quality_−ε1/ε2_at_633_nm": 2.0, "colour_CIELAB": {"L*": 89, "a*": -4, "b*": 19, "C*": 19}, "sunlight_absorbed_by_an_opaque_piece_percent": 24, "daylight_through_a_10_nm_film_percent": 47, "width_of_hyperbolic_range_eV": 0.0, "absorption_of_a_small_sphere_in_water_um2_per_um3": {"400 to 700 nm": 37, "700 to 1350 nm": 2.5}, "mean_interband_ε2_from_800_to_2500_nm": 39}, "structure": {"cell": {"a": 4.106, "c": 11.382}, "sites": [["Y", "2a", 0, 0, 0], ["Ag", "4d", 0, 0.5, 0.25], ["Zn", "4e", 0, 0, 0.3937]], "relaxed_in": "r²SCAN", "starting_structure": "a calculated one from the Alexandria database"}, "ground_state": {"method": "r²SCAN", "program": "dft", "energy_above_hull_meV_per_atom": 72, "magnetic_order": "none"}, "notes_on_the_results": {"notes": ["The free electrons' plasma energy is 6.25 eV (6.3 across c and 6.2 along c). The mean ε₁ first rises through zero at 3.49 eV, but with an ε₂ of 5.0 that is too damped to count as a plasmon. The lowest zero that is sharp, or has little loss, is the plasmon at 10.41 eV.", "Up to 8 eV, the mean ε₂ of the transitions between bands has local peaks of 91 at 0.5 eV and 8.0 at 4.7 eV. It is already over 1 at 0.3 eV, the lowest energy that is looked at, so no onset is given. A clear window, in which it stays under 1 just above the plasmon, is looked for only where the plasmon lies under 5 eV.", "Between 0.5 and 5 eV, a small sphere of it in water absorbs with its most prominent peak at 2.64 eV, where its cross-section for each volume is 69 μm² per μm³ and ε is −3.1 + 2.7i for the polarisation that absorbs most. The sphere's plasmon needs ε₁ near −3.5 and a small ε₂.", "From 3.06 eV to 3.84 eV, ε₁ is negative for one polarisation and positive for another. But to count as hyperbolic it has to be larger in size than ε₂ in both, and no such range is 0.05 eV wide. Within that stretch it comes nearest at 3.36 eV, where ε is −1.4 + 5.1i across c and 1.2 + 4.6i along c."]}, "run_times": {"this_property": ["r²SCAN single point with independent-particle optics (5 atoms, 800 k-points, 400-point k-mesh for the optics, 73 bands, k·p interpolation between the k-points): 60 s on 4 vCPUs (Intel Xeon)."]}}